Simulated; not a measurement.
{"formula": "Na2LiMnAs2", "space_group": "Ibam", "property": "band gap", "method": {"name": "HSE06, without phonons or spin–orbit coupling", "program": "dft", "known_error": "In our tests HSE06 and r²SCAN disagreed on which magnets are half-metals, as on Co₂MnSi and Co₂FeSi, and we have no test of one spin's gap against measurement."}, "notes": ["The run keeps the crystal's symmetry, so it could miss a gap that needs orbitals or charges to order.", "HSE06 exaggerates a metal's splitting of the spins, and can make a half-metal of one that really has no such gap, or no moments.", "The remaining notes are on the crystal's structure and ground state.", "A non-collinear magnetic order, of which none was calculated, may be lower.", "r²SCAN can give a metal moments that are too large, or that the real one lacks, and can choose the wrong order."], "structure": {"cell": {"a": 5.973, "b": 13.826, "c": 6.019}, "sites": [["Na", "8j", 0.2367, 0.1764, 0], ["Li", "4a", 0, 0, 0.25], ["Mn", "4b", 0.5, 0, 0.25], ["As", "8j", 0.2313, 0.3947, 0]], "relaxed_in": "r²SCAN", "starting_structure": "a calculated one from the Alexandria database"}, "values": {"band_gap_eV": 0.0, "gap_of_one_spin_eV": 1.88}, "ground_state": {"method": "r²SCAN", "program": "dft", "energy_above_hull_meV_per_atom": 24, "band_gap_eV": 0.0, "magnetic_order": "ferromagnetic"}, "notes_on_the_results": {"notes": ["It is a half-metal in HSE06: the minority spin has a gap of 1.88 eV, with the Fermi level about 0.6 eV above the gap's lower edge.", "In r²SCAN it is a half-metal too."]}, "run_times": {"this_property": ["HSE06 single point with band energies (12 atoms, 64 k-points, bands at 11 k-points, spin-polarised): 35 s on 16 vCPUs (AMD EPYC 9R45).", "HSE06 single point (12 atoms, 64 k-points, spin-polarised): 29 s on 16 vCPUs (AMD EPYC 9R45).", "Together these used 17 vCPU-minutes."]}}